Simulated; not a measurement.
{"material": "amorphous Ge₀.₉La₀.₁O₁.₄₂N₀.₃₅ on Si₃Ge", "family": "amorphous insulators on silicon, germanium and other cubic channels", "design": {"channel": "Si3Ge", "host": "Ge", "guest": "La", "share": 0.1, "nitrogen": 0.2}, "what": "one cell of amorphous Ge₀.₉La₀.₁O₁.₄₂N₀.₃₅", "formula": "La4Ge36N14O57", "method": "Quenched from the melt with the learned potential PET-MAD, which also gave the vibrations, and relaxed with its cell in r²SCAN (our DFT code). The gap with vibrations is from one snapshot, so its difference from the gap at rest is noisy. A gap is at Γ. It passes over one filled level for every 20 anions, and up to as many empty ones that are spread over fewer than ten atoms. The optical permittivity is from r²SCAN in VASP.", "check_against_measurements": {"summary": "This method failed its check, against internal photoemission from one group on 12 channels and photoemission from seven groups on silicon. Between channels, a change in the insulator's conduction edge over the channel's valence edge was 0.68 eV off (root mean square), where 0.5 was allowed and predicting no change gives 0.70. A change of insulator was 0.69 eV off for electrons, against 0.64, and 0.87 for holes, against 0.92. Without silica, both were about twice as far off as predicting no change. Against internal photoemission, the conduction edges of insulators other than silica lay 0.5 eV too low on silicon, on average, and 0.5 eV too high on germanium. Barriers for holes were 0.7 eV too high on average, and Al₂O₃'s and HfO₂'s on silicon 0.9 to 2.3 eV too high. Nine of the alloy channels weren't compared, SiGe among them. The channel's gap, which the barrier for electrons subtracts, is unchecked, as are the density, the permittivity and the bonds.", "properties": {}}, "caveats": ["By our own rule, a cell is partly crystallised if its cations' strongest Bragg peak is over half a perfect crystal's. Glassy ones have 0.15 to 0.4 of it, and some lie between.", "The hybrid's gaps of these glasses can miss those of real films by about 2 eV either way. Silica's is 9.9 eV against a measured 8.9 (Afanas'ev and Stesmans, 2000)."], "quench_ps": 15.3, "partly_crystallised": false, "density_g_cm3": 4.587, "optical_permittivity_zz": 3.359, "gap_ev": {"r2scan": 2.862, "hse06": 3.923, "dielectric_dependent_pbe0": 5.108, "dielectric_dependent_pbe0_with_vibrations": 5.003}, "cations": {"Ge": {"anions_around": 4.194, "median_bond_angstrom": 1.786}, "La": {"anions_around": 7.5, "median_bond_angstrom": 2.535}}, "largest_force_left_ev_angstrom": 0.022, "structure_from_learned_potential": {"lattice_angstrom": [[11.555, 0.0, 0.0], [0.0, 11.555, 0.0], [0.0, 0.0, 11.555]], "sites_fractional": [["Ge", 0.2719, 0.5631, 0.107], ["O", 0.4514, 0.0137, 0.4722], ["O", 0.0362, 0.5275, 0.2312], ["Ge", 0.93, 0.2234, 0.196], ["Ge", 0.357, 0.3394, 0.9887], ["Ge", 0.1133, 0.9602, 0.8702], ["O", 0.5365, 0.5424, 0.9043], ["Ge", 0.7901, 0.7082, 0.3632], ["Ge", 0.145, 0.1995, 0.9858], ["O", 0.8611, 0.0925, 0.2387], ["Ge", 0.5516, 0.3327, 0.3601], ["O", 0.9138, 0.7019, 0.0733], ["O", 0.0566, 0.8904, 0.9957], ["Ge", 0.7426, 0.2576, 0.9381], ["Ge", 0.9847, 0.3852, 0.8743], ["Ge", 0.0094, 0.5823, 0.0898], ["O", 0.05, 0.6345, 0.6292], ["O", 0.544, 0.2387, 0.4828], ["Ge", 0.3427, 0.5826, 0.6031], ["O", 0.9538, 0.4834, 0.9903], ["O", 0.6577, 0.7242, 0.9644], ["O", 0.2665, 0.0499, 0.1585], ["N", 0.1189, 0.3079, 0.8745], ["Ge", 0.8102, 0.079, 0.531], ["O", 0.1455, 0.5201, 0.818], ["O", 0.8867, 0.2675, 0.8965], ["Ge", 0.3127, 0.4585, 0.3724], ["O", 0.9975, 0.0482, 0.8127], ["O", 0.8088, 0.6195, 0.6331], ["N", 0.4718, 0.4657, 0.3731], ["O", 0.8463, 0.3438, 0.1439], ["O", 0.7926, 0.9969, 0.6661], ["N", 0.2785, 0.6788, 0.7075], ["O", 0.531, 0.0939, 0.7229], ["Ge", 0.9579, 0.5395, 0.3592], ["Ge", 0.3021, 0.0279, 0.4967], ["O", 0.6344, 0.4799, 0.6697], ["O", 0.3516, 0.3108, 0.8379], ["N", 0.7916, 0.848, 0.2904], ["O", 0.417, 0.6997, 0.3216], ["Ge", 0.2278, 0.3947, 0.777], ["O", 0.2589, 0.5563, 0.4752], ["O", 0.0454, 0.9249, 0.2506], ["N", 0.8367, 0.8649, 0.8792], ["La", 0.5758, 0.9155, 0.6384], ["Ge", 0.5128, 0.6213, 0.4026], ["O", 0.1475, 0.6381, 0.0646], ["O", 0.2875, 0.1508, 0.5854], ["La", 0.4615, 0.7301, 0.8938], ["O", 0.9902, 0.6796, 0.8531], ["Ge", 0.3383, 0.0194, 0.0276], ["O", 0.5929, 0.9279, 0.8684], ["O", 0.3831, 0.8727, 0.0403], ["Ge", 0.6592, 0.894, 0.2134], ["N", 0.9552, 0.4498, 0.4872], ["O", 0.9331, 0.6832, 0.4118], ["Ge", 0.6387, 0.6183, 0.6039], ["N", 0.1486, 0.8405, 0.778], ["O", 0.6715, 0.0332, 0.4755], ["N", 0.4905, 0.3448, 0.0656], ["O", 0.7461, 0.0928, 0.8812], ["N", 0.8167, 0.2303, 0.5394], ["O", 0.3573, 0.4517, 0.6819], ["Ge", 0.5868, 0.4556, 0.0136], ["N", 0.4754, 0.1014, 0.0032], ["O", 0.263, 0.8944, 0.5525], ["O", 0.8208, 0.5607, 0.278], ["O", 0.2703, 0.8296, 0.2472], ["O", 0.3018, 0.4802, 0.9853], ["Ge", 0.5727, 0.0892, 0.8687], ["Ge", 0.9557, 0.7888, 0.9529], ["Ge", 0.5548, 0.0966, 0.3884], ["Ge", 0.5423, 0.1998, 0.1121], ["N", 0.6641, 0.6625, 0.4422], ["O", 0.6316, 0.7234, 0.7186], ["Ge", 0.1946, 0.9591, 0.2554], ["Ge", 0.4058, 0.7827, 0.1885], ["O", 0.699, 0.369, 0.3416], ["Ge", 0.7509, 0.4352, 0.2175], ["O", 0.9128, 0.991, 0.4563], ["Ge", 0.9409, 0.2879, 0.4714], ["O", 0.2638, 0.4806, 0.2312], ["O", 0.2634, 0.2527, 0.0672], ["O", 0.9167, 0.453, 0.7514], ["Ge", 0.9102, 0.9634, 0.3075], ["La", 0.758, 0.5927, 0.8369], ["O", 0.3857, 0.6614, 0.0931], ["Ge", 0.9363, 0.5369, 0.6205], ["O", 0.7205, 0.4148, 0.9479], ["N", 0.5207, 0.2058, 0.27], ["O", 0.2677, 0.32, 0.4139], ["O", 0.5648, 0.991, 0.2739], ["O", 0.6911, 0.2056, 0.0748], ["O", 0.6457, 0.5129, 0.1432], ["O", 0.0625, 0.2023, 0.5067], ["Ge", 0.7016, 0.8663, 0.9582], ["O", 0.5612, 0.7858, 0.1751], ["O", 0.2122, 0.0453, 0.3788], ["O", 0.0312, 0.1847, 0.09], ["Ge", 0.2776, 0.8355, 0.6909], ["Ge", 0.1955, 0.2626, 0.5354], ["Ge", 0.8529, 0.0069, 0.8075], ["O", 0.9738, 0.2967, 0.32], ["O", 0.6079, 0.2479, 0.8589], ["O", 0.1593, 0.3571, 0.6455], ["La", 0.5216, 0.3149, 0.6813], ["O", 0.4095, 0.8777, 0.7493], ["N", 0.2164, 0.0643, 0.9268], ["N", 0.4797, 0.6425, 0.5557], ["O", 0.7152, 0.9479, 0.0835], ["Ge", 0.1215, 0.666, 0.7614]]}, "structure_after_r2scan": {"lattice_angstrom": [[11.606, 0.141, 0.192], [0.141, 11.575, 0.086], [0.192, 0.086, 11.533]], "sites_fractional": [["Ge", 0.2694, 0.5689, 0.109], ["O", 0.4525, 0.0145, 0.4768], ["O", 0.0342, 0.5178, 0.2217], ["Ge", 0.9273, 0.2224, 0.1974], ["Ge", 0.3548, 0.3429, 0.9904], ["Ge", 0.1134, 0.9612, 0.8747], ["O", 0.5367, 0.5452, 0.9078], ["Ge", 0.7923, 0.7055, 0.3583], ["Ge", 0.1463, 0.2, 0.9878], ["O", 0.8582, 0.0925, 0.2398], ["Ge", 0.5505, 0.3314, 0.3584], ["O", 0.9101, 0.7012, 0.0738], ["O", 0.0473, 0.8925, 0.9984], ["Ge", 0.7427, 0.2558, 0.9369], ["Ge", 0.9835, 0.3837, 0.8734], ["Ge", 0.0081, 0.581, 0.0834], ["O", 0.0519, 0.6363, 0.6295], ["O", 0.5432, 0.2382, 0.4833], ["Ge", 0.3439, 0.5808, 0.6021], ["O", 0.9513, 0.4831, 0.9884], ["O", 0.656, 0.725, 0.9617], ["O", 0.2688, 0.0517, 0.1616], ["N", 0.1193, 0.3072, 0.875], ["Ge", 0.8103, 0.08, 0.5308], ["O", 0.1468, 0.5183, 0.8166], ["O", 0.8875, 0.2667, 0.8954], ["Ge", 0.3141, 0.4631, 0.3731], ["O", 0.9987, 0.0476, 0.8106], ["O", 0.8103, 0.6201, 0.6294], ["N", 0.472, 0.4661, 0.3692], ["O", 0.8437, 0.3398, 0.1397], ["O", 0.7931, 0.9975, 0.667], ["N", 0.2781, 0.678, 0.7058], ["O", 0.5322, 0.099, 0.7252], ["Ge", 0.9572, 0.5314, 0.3525], ["Ge", 0.3019, 0.0275, 0.4978], ["O", 0.639, 0.4808, 0.6734], ["O", 0.3525, 0.3128, 0.8402], ["N", 0.7926, 0.8481, 0.2895], ["O", 0.4183, 0.6981, 0.3241], ["Ge", 0.2277, 0.3914, 0.7754], ["O", 0.2604, 0.56, 0.4772], ["O", 0.0485, 0.9276, 0.2529], ["N", 0.8365, 0.8646, 0.8762], ["La", 0.5794, 0.9204, 0.6404], ["Ge", 0.5165, 0.6184, 0.401], ["O", 0.1445, 0.6419, 0.0633], ["O", 0.2832, 0.1495, 0.5852], ["La", 0.4613, 0.7317, 0.893], ["O", 0.9935, 0.68, 0.8558], ["Ge", 0.3398, 0.0205, 0.0286], ["O", 0.5938, 0.9317, 0.8666], ["O", 0.3887, 0.8742, 0.0411], ["Ge", 0.6597, 0.8928, 0.2141], ["N", 0.9586, 0.4492, 0.4865], ["O", 0.9343, 0.6767, 0.4016], ["Ge", 0.6388, 0.6176, 0.6019], ["N", 0.1536, 0.8402, 0.7857], ["O", 0.6737, 0.0362, 0.4759], ["N", 0.4859, 0.3457, 0.0669], ["O", 0.7477, 0.0944, 0.8808], ["N", 0.8179, 0.2299, 0.5453], ["O", 0.3562, 0.4462, 0.6767], ["Ge", 0.5841, 0.4548, 0.0165], ["N", 0.4747, 0.1041, 0.0046], ["O", 0.2637, 0.8937, 0.553], ["O", 0.8199, 0.5556, 0.2752], ["O", 0.2716, 0.8299, 0.2492], ["O", 0.3009, 0.485, 0.9882], ["Ge", 0.5742, 0.093, 0.8699], ["Ge", 0.953, 0.79, 0.9531], ["Ge", 0.5556, 0.0971, 0.3906], ["Ge", 0.539, 0.2, 0.1131], ["N", 0.665, 0.6613, 0.439], ["O", 0.6277, 0.7236, 0.7151], ["Ge", 0.1957, 0.9604, 0.2591], ["Ge", 0.4084, 0.7816, 0.1911], ["O", 0.6977, 0.366, 0.3418], ["Ge", 0.75, 0.4333, 0.2163], ["O", 0.9111, 0.9881, 0.4548], ["Ge", 0.94, 0.2888, 0.474], ["O", 0.2605, 0.488, 0.2355], ["O", 0.2601, 0.2549, 0.0676], ["O", 0.9189, 0.4547, 0.7508], ["Ge", 0.9089, 0.9618, 0.3062], ["La", 0.7551, 0.5907, 0.834], ["O", 0.3844, 0.6634, 0.0957], ["Ge", 0.9411, 0.5393, 0.6182], ["O", 0.7183, 0.4128, 0.9477], ["N", 0.5207, 0.2055, 0.2716], ["O", 0.2707, 0.3236, 0.4136], ["O", 0.5661, 0.9901, 0.2786], ["O", 0.6879, 0.2049, 0.0748], ["O", 0.6422, 0.5097, 0.1447], ["O", 0.0649, 0.2055, 0.5036], ["Ge", 0.6996, 0.8659, 0.9558], ["O", 0.5636, 0.7858, 0.1782], ["O", 0.2141, 0.0453, 0.3809], ["O", 0.0324, 0.1821, 0.0932], ["Ge", 0.2791, 0.8346, 0.6915], ["Ge", 0.1949, 0.2645, 0.5342], ["Ge", 0.8555, 0.0069, 0.8055], ["O", 0.9645, 0.2988, 0.3194], ["O", 0.6096, 0.2499, 0.8588], ["O", 0.1578, 0.3565, 0.6463], ["La", 0.527, 0.3169, 0.681], ["O", 0.4098, 0.8764, 0.7455], ["N", 0.2155, 0.0621, 0.9316], ["N", 0.4822, 0.6345, 0.5548], ["O", 0.7134, 0.9456, 0.0808], ["Ge", 0.1226, 0.6646, 0.7612]]}, "run_times": ["r²SCAN and HSE06 on the channel's crystal in our DFT code (8 atoms): 120 s on 16 vCPUs (Intel Xeon).", "melt, quench and vibrations of the glass with PET-MAD, 6 runs (111 atoms): 2,369 to 2,764 s each on 4 vCPUs (AMD EPYC).", "r²SCAN relaxation of the glass in our DFT code, 6 runs (111 atoms): 261 to 869 s each on 16 vCPUs (AMD EPYC, Intel Xeon).", "levels of the glass in our DFT code, once with HSE06 and twice with dielectric-dependent PBE0, 6 runs (111 atoms): 520 to 758 s each on 16 vCPUs (AMD EPYC, Intel Xeon).", "melt and quench of the insulator on the channel with PET-MAD, 10 runs (233 atoms): 593 to 1,568 s each on 16 vCPUs (AMD EPYC, Intel Xeon).", "r²SCAN relaxation of the stack in our DFT code, 10 runs (233 atoms): 239 to 787 s each on 16 vCPUs (AMD EPYC, Intel Xeon)."]}